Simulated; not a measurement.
{"formula": "C2H6CoO6", "space_group": "P2_1/c", "property": "Bader charges", "method": {"name": "r²SCAN+U+rVV10 (U = 2.3 eV on Co), with Bader's analysis of the density", "program": "our DFT code", "known_error": "In our tests on over 100 crystals, our DFT code's and VASP's mean charges of an element differed by 0.01 e in the median, and by about 0.3 e at most, in perchlorates, where our DFT code's match a calculation with all the electrons."}, "notes": ["Sites are numbered by element in the order of the structure's list, and are given only where an element's atoms differ by 0.05 e or more.", "A Bader charge is not an oxidation state: in a salt it's usually smaller, and in an alloy it also counts how the atoms share the space.", "Our own script averages the atoms' charges, and gives any maximum of the density on a bond between two like atoms of a non-metal or metalloid to those atoms.", "The remaining notes are on the crystal's structure and ground state.", "In our tests on oxides, the gap in r²SCAN with a U missed measured ones by 0.5 eV on average, and was about as often too wide as too narrow.", "r²SCAN+U+rVV10 can choose the wrong magnetic order, or give one to a crystal that really has none."], "structure": {"cell": {"a": 8.612, "b": 7.022, "c": 9.19, "beta": 97.24}, "sites": [["Co", "2a", 0, 0, 0], ["Co", "2d", 0.5, 0, 0.5], ["H", "4e", 0.036, 0.1563, 0.2759], ["H", "4e", 0.1699, 0.0347, 0.616], ["H", "4e", 0.2029, 0.0956, 0.2351], ["H", "4e", 0.2628, 0.6134, 0.446], ["H", "4e", 0.2886, 0.1054, 0.9802], ["H", "4e", 0.4139, 0.7345, 0.7402], ["C", "4e", 0.1722, 0.6078, 0.0664], ["C", "4e", 0.472, 0.2066, 0.2149], ["O", "4e", 0.0608, 0.7187, 0.0821], ["O", "4e", 0.0941, 0.1195, 0.1944], ["O", "4e", 0.2201, 0.0146, 0.9216], ["O", "4e", 0.2868, 0.6504, 0.9991], ["O", "4e", 0.4056, 0.0922, 0.2919], ["O", "4e", 0.4141, 0.2415, 0.5882]], "relaxed_in": "r²SCAN+U+rVV10 (U = 2.3 eV on Co)", "starting_structure": "a measured one from the Crystallography Open Database"}, "values": {"mean_charges_e": {"Co": 1.49, "H": 0.46, "C": 1.69, "O": -1.27}, "charges_of_unlike_sites_e": {"H1": 0.65, "H2": 0.12, "H3": 0.64, "H4": 0.63, "H5": 0.64, "H6": 0.1}, "mean_basin_volumes_Å3": {"Co": 9.3, "H": 3.0, "C": 6.2, "O": 16.2}}, "ground_state": {"method": "r²SCAN+U+rVV10", "program": "our DFT code", "energy_above_hull_meV_per_atom": 82, "magnetic_order": "antiferromagnetic"}, "run_times": {"this_property": ["Our DFT code, r²SCAN+U+rVV10 single point with Bader charges (60 atoms, 72 k-points, spin-polarised): 2.7 min on 16 vCPUs (AMD EPYC)."]}}